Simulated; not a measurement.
{"formula": "V4O3F9", "space_group": "P1", "property": "relaxed structure and formation energy", "method": {"name": "r²SCAN+U (U = 1 eV on V)", "program": "dft", "known_error": "On oxides and halides with a U in our tests, it missed measured formation enthalpies by 0.03 eV per atom and volumes by 1% on average. Its competing phases and elements may have used any of our builds. Put on one zero, their energies agreed within 0.13 meV per atom in nine of ten, but about one magnetic run in fifty ended in another state."}, "notes": ["DFT took every step of the relaxation. No distortion of lower symmetry was looked for, except any that an order of spins or orbitals brings, so the crystal may be unstable against one.", "The hull is built from a list of measured and predicted phases of these elements, in the same method. Most of those were relaxed by a learned potential and then loosely by DFT, which in a few left the potential's cell as it was.", "The energies of the metals with a U, and of O₂, F₂ and Cl₂, each have a shift that is fitted to measured formation enthalpies.", "In our tests on fluorides of Cr and Co, the method favoured the metal's higher valence by about 0.2 eV per metal atom, which bears on the energy above the hull.", "A label such as V1 counts that element's sites, in the structure's order.", "The formation energy is relative to V's fitted energy, O₂'s fitted energy and F₂'s fitted energy.", "In our tests on five chlorides and bromides, the gap in r²SCAN with a U was up to 1.5 eV too narrow. We have tested no fluoride, whose gap may be several eV too narrow.", "r²SCAN+U can choose the wrong magnetic order, or give one to a crystal that really has none."], "caution": "Some of these results are doubtful; see the notes after them.", "structure": {"cell": {"a": 5.137, "b": 5.284, "c": 8.927, "alpha": 73.42, "beta": 89.51, "gamma": 61.31}, "sites": [["V", "1a", 0, 0, 0], ["V", "1a", 0.2362, 0.4783, 0.7511], ["V", "1a", 0.4998, 0.9803, 0.4892], ["V", "1a", 0.7612, 0.5252, 0.2491], ["O", "1a", 0.096, 0.2627, 0.834], ["O", "1a", 0.5383, 0.7654, 0.3791], ["O", "1a", 0.9044, 0.7379, 0.1642], ["F", "1a", 0.0297, 0.7693, 0.865], ["F", "1a", 0.0707, 0.253, 0.431], ["F", "1a", 0.4188, 0.7372, 0.0796], ["F", "1a", 0.4242, 0.7473, 0.6732], ["F", "1a", 0.4706, 0.2476, 0.6206], ["F", "1a", 0.5693, 0.2688, 0.3318], ["F", "1a", 0.583, 0.263, 0.919], ["F", "1a", 0.9269, 0.7613, 0.5723], ["F", "1a", 0.9717, 0.2263, 0.1383]], "relaxed_in": "r²SCAN+U (U = 1 eV on V)", "before_relaxation": {"source": "a calculated one from the Alexandria database", "space_group": "P1", "cell": {"a": 5.245, "b": 5.393, "c": 9.136, "alpha": 73.49, "beta": 89.4, "gamma": 61.22}, "sites": [["V", "1a", 0, 0, 0], ["V", "1a", 0.2371, 0.4791, 0.7519], ["V", "1a", 0.5, 0.9821, 0.4896], ["V", "1a", 0.76, 0.5241, 0.2484], ["O", "1a", 0.0993, 0.2607, 0.8368], ["O", "1a", 0.5413, 0.7691, 0.3771], ["O", "1a", 0.9015, 0.7385, 0.1615], ["F", "1a", 0.0325, 0.7689, 0.8635], ["F", "1a", 0.074, 0.2553, 0.4277], ["F", "1a", 0.418, 0.7317, 0.0829], ["F", "1a", 0.419, 0.7436, 0.668], ["F", "1a", 0.465, 0.2416, 0.6217], ["F", "1a", 0.575, 0.2691, 0.3366], ["F", "1a", 0.5829, 0.2682, 0.9156], ["F", "1a", 0.9228, 0.7581, 0.5759], ["F", "1a", 0.9679, 0.2259, 0.1397]]}}, "values": {"formation_energy_eV_per_atom": -2.959, "energy_above_hull_meV_per_atom": 1, "band_gap_eV": 1.37, "gap_is_direct": false, "least_direct_gap_eV": 1.45, "density_g_per_cm3": 3.49, "volume_Å3_per_atom": 12.58, "magnetic_order": "ferromagnetic", "kind_of_order_is_decided_in_this_method": false, "net_moment_μB_per_formula_unit": 5.0, "dimensions_of_bonding": 3, "is_polar": true, "nearest_neighbours_Å": {"V–O": 1.63, "V–F": 1.9}, "neighbours": {"V1": "4 F (1 at 1.90 and 3 at 1.91 Å) and 2 O at 1.95 and 1.96 Å [VF₄O₂ octahedron]", "V2 and V3": "1 O at 1.63 to 1.65 Å and 5 F at 1.91 to 2.04 Å [VOF₅ octahedron, uneven bonds, angles 82 to 100°]", "V4": "2 O at 1.64 and 1.92 Å and 4 F at 1.94 to 2.01 Å [VO₂F₄ octahedron, uneven bonds, angles 82 to 99°]", "O1, O2 and O3": "2 V (1 at 1.63 to 1.65 and 1 at 1.92 to 1.96 Å) (152 to 160° apart)", "F1, F2, F3, F4, F5, F6, F7, F8 and F9": "2 V at 1.90 to 2.04 Å (142 to 156° apart)"}, "shortest_distances_of_other_pairs_Å": {"V–V": 3.46}, "lowest_mixture_of_other_formulas": [{"formula": "VOF2", "space_group": "Cc", "share_of_atoms": 0.5, "formation_energy_eV_per_atom": -2.88, "structure_is_from": "our own calculations"}, {"formula": "V2OF5", "space_group": "C2", "share_of_atoms": 0.5, "formation_energy_eV_per_atom": -3.04, "structure_is_from": "the Materials Project"}], "energy_above_that_mixture_meV_per_atom": 1}, "notes_on_the_results": {"notes": ["Through their 2 O and 4 F, V1 and V4 each share corners with 6 V (V–O/F–V 142 to 160°). Through their 1 O and 5 F, V2 and V3 each share corners with 6 V (V–O/F–V 142 to 160°).", "Another structure of this formula, one from the Materials Project in space group C2, lies 5 meV per atom above the crystal, which counts as a tie, and has nearly the same volume.", "The magnetic order is undecided, since the lowest states are too close to rank with confidence.", "Occupations of the d shells' natural orbitals, out of 1 for each spin, with U = 1 eV on V: V1, majority 0.92, 0.91, 0.23, 0.22, 0.14 and minority 0.21, 0.19, 0.10, 0.08 × 2; V2, majority 0.98, 0.36, 0.34, 0.30, 0.19 and minority 0.28, 0.19, 0.18 × 2, 0.08; V3, majority 0.98, 0.36, 0.32, 0.26, 0.20 and minority 0.28, 0.19 × 2, 0.18, 0.08; V4, majority 0.95, 0.36 × 2, 0.31, 0.21 and minority 0.29, 0.20, 0.18 × 2, 0.08.", "The electrons with a U may settle in several states, and this is the lowest that a search found in this cell.", "The band gap is indirect, from the zone-boundary point k = (0, 0.5, 0.5) to a point near k = (0.13, 0.11, −0.2). Both edges of the gap belong to the majority spin. The least direct gap within one spin lies at the zone-boundary point k = (0.5, 0.5, 0.5). Here k is in the reciprocal axes of the conventional cell."]}, "run_times": {"relaxation_and_ground_state": ["The learned potential PET-OMat, first guess at the structure, which DFT may not use (16 atoms): 11 s on 4 vCPUs (Intel Xeon).", "r²SCAN+U single point, 99 runs (spin-polarised): from 7 s (16 atoms, 60 k-points, light settings) to 3.4 min (32 atoms, 96 k-points) on 16 vCPUs, summing to 38 min.", "r²SCAN+U single point, 4 runs (16 atoms, light settings): from 13 s to 19 s (both of those: 24 k-points, spin-polarised) on 4 vCPUs (Intel Xeon), summing to 66 s.", "r²SCAN+U search for the lowest filling of the orbitals, 4 runs (spin-polarised, light settings): from 15 s to 2.4 min (both of those: 16 atoms, 18 k-points) on 4 vCPUs, summing to 5.1 min.", "r²SCAN+U relaxation, 21 runs (spin-polarised): from 13 s (16 atoms, 32 k-points, 6 steps) to 2.1 min (32 atoms, 30 k-points, 7 steps) on 16 vCPUs, summing to 17 min.", "r²SCAN+U single point with band energies, 2 runs (16 atoms, 192 k-points, spin-polarised): 22 s (bands at 133 k-points) and 39 s (bands at 30 k-points) on 16 vCPUs.", "Together these used 15 vCPU-hours."]}}